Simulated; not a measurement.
{"formula": "In7AlSb8", "space_group": "F-43m", "property": "vacancy", "of": {"defect": "Al vacancy", "charge": 0}, "method": {"name": "r²SCAN+rVV10 supercell, relaxed in a fixed cell", "program": "dft", "known_error": "In 25 pure metals the vacancy's energy was 0.3 eV from the measured one on average and up to 1.1 eV off, and five vacancies other than O's in compounds with a gap were 0.2 to 1.1 eV too low; no alloy or metallic compound was checked, and of magnetic compounds only two oxides, whose O vacancies were 0.3 and 0.9 eV too high."}, "notes": ["It is in a supercell of 64 atoms that repeats every 12.9 Å.", "In the compound the chemical potential of Al is at most its element's, and wherever it is lower, the vacancy costs less by as much.", "The search can miss a lower form, in which a neighbouring anion moves into the empty site. Our studies of charges, which also began from that form, put 8 of 47 such vacancies 0.3 to 1.2 eV lower when neutral.", "This functional tends to spread holes that may really be localised, with a distortion and a deep level, and no starting structure was made to localise a single one.", "Only the neutral defect was calculated, though in a crystal with a gap a charged one may cost less.", "The values leave out spin–orbit coupling.", "The remaining notes are on the crystal's structure and ground state.", "The ground state's two gaps alone don't show whether spin–orbit coupling has inverted the bands.", "With spin–orbit coupling a gap in r²SCAN+rVV10 is usually too narrow, unless the bands are inverted, so it needn't be nearer the real one than the gap without."], "caution": "Some of these results are doubtful; see the notes after them.", "values": {"formation_energy_with_its_atom_put_in_its_element_eV": 2.41, "the_same_with_no_atom_moved_eV": 2.92, "element_as": "fcc Al (space group Fm-3m)", "change_of_net_moment_muB": null}, "structure": {"cell": {"a": 12.947}, "sites": [["In", "4a", 0, 0, 0], ["In", "24g", 0.0008, 0.25, 0.25], ["Al", "4b", 0.5, 0.5, 0.5], ["Sb", "16e", 0.3792, 0.3792, 0.3792], ["Sb", "16e", 0.875, 0.875, 0.875]], "relaxed_in": "r²SCAN+rVV10", "starting_structure": "an ordered model of a disordered alloy, made by putting other elements into a structure from the Materials Project or the Crystallography Open Database and relaxing it with the learned potential PET-OMat"}, "ground_state": {"method": "r²SCAN+rVV10", "program": "dft", "energy_above_hull_meV_per_atom": 5, "magnetic_order": "none"}, "notes_on_the_results": {"notes": ["The energy with no atom moved is rough, since it adds the gain by relaxing as found on the relaxation's coarser k-points.", "Relaxing moves the nearest atoms: 4 Sb by 0.30 Å inwards.", "It has no moment in this cell, where both spins share an odd number of electrons equally, though a lone vacancy would have at least one unpaired. The crystal's gap in r²SCAN+rVV10 is 0.34 eV, and the vacancy leaves 3.0 holes in the valence band or near it. Electrons or holes crowd the band of so small a cell, and an estimate of that, 0.26 eV, has been taken off the energy. Even so, the vacancy's energy can lie 0.5 eV from a lone one's.", "The final run's finer k-points raised the vacancy's energy by 0.13 eV, which is included. A learned potential (PET-OMat) gave DFT its first guess, and found no other low minimum by pushing the atoms around this vacancy. A further starting structure for DFT had a new bond between two of the vacancy's anions. That gave no clearly lower form.", "The remaining notes are on the crystal's structure and ground state.", "In r²SCAN+rVV10, a gap as narrow as this crystal's is often half the real one, or less."]}, "run_times": {"this_property": ["The learned potential PET-OMat, relaxations of a supercell with a vacancy (63 atoms, 1 defect position): 22 s on 16 vCPUs (Intel Xeon).", "r²SCAN+rVV10 relaxation in a fixed cell, 3 runs (4 k-points): from 24 s (64 atoms, 4 steps) to 63 s (63 atoms, 9 steps) on 16 vCPUs (AMD EPYC), summing to 1.9 min.", "r²SCAN+rVV10 single point, 5 runs (63 atoms): from 44 s (3×3×3 k-mesh) to 81 s (4 k-points, spin-polarised) on 16 vCPUs (AMD EPYC), summing to 5.3 min.", "r²SCAN+rVV10 single point, 3 runs: from 13 s (16 atoms, 16 k-points) to 72 s (63 atoms, 4 k-points) on 4 vCPUs (AMD EPYC), summing to 1.8 min.", "Together these used 2.1 vCPU-hours.", "Its runs, timed or not, include those on the perfect crystal, but not any shared ones behind its element's energy."]}}